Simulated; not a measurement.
{"formula": "Ca3AsCl3", "space_group": "Pm-3m", "property": "Bader charges", "method": {"name": "r²SCAN+rVV10, with Bader's analysis of the density", "program": "our DFT code", "known_error": "In our tests on over 100 crystals, our DFT code's and VASP's mean charges of an element differed by 0.01 e in the median, and by about 0.3 e at most, in perchlorates, where our DFT code's match a calculation with all the electrons."}, "notes": ["A Bader charge is not an oxidation state: in a salt it's usually smaller, and in an alloy it also counts how the atoms share the space.", "Our own script averages the atoms' charges, and gives any maximum of the density on a bond between two like atoms of a non-metal or metalloid to those atoms.", "The remaining notes are on the crystal's structure and ground state.", "The gap in r²SCAN+rVV10 is typically 20 to 30% too narrow, by our tests."], "structure": {"cell": {"a": 5.716}, "sites": [["Ca", "3c", 0, 0.5, 0.5], ["As", "1b", 0.5, 0.5, 0.5], ["Cl", "3d", 0.5, 0, 0]], "relaxed_in": "r²SCAN+rVV10", "starting_structure": "a calculated one from the Materials Project"}, "values": {"mean_charges_e": {"Ca": 1.52, "As": -2.0, "Cl": -0.85}, "mean_basin_volumes_Å3": {"Ca": 13.8, "As": 40.8, "Cl": 34.3}}, "ground_state": {"method": "r²SCAN+rVV10", "program": "our DFT code", "energy_above_hull_meV_per_atom": 0, "magnetic_order": "none"}, "run_times": {"this_property": ["Our DFT code, r²SCAN+rVV10 single point with Bader charges (7 atoms, 256 k-points): 8 s on 4 vCPUs (AMD EPYC)."]}}